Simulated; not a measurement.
{"formula": "C14H26CdN2O14S2", "space_group": "P-1", "property": "Bader charges", "method": {"name": "r²SCAN+rVV10, with Bader's analysis of the density", "program": "our DFT code", "known_error": "In our tests on over 100 crystals, our DFT code's and VASP's mean charges of an element differed by 0.01 e in the median, and by about 0.3 e at most, in perchlorates, where our DFT code's match a calculation with all the electrons."}, "notes": ["Sites are numbered by element in the order of the structure's list, and are given only where an element's atoms differ by 0.05 e or more.", "A Bader charge is not an oxidation state: in a salt it's usually smaller, and in an alloy it also counts how the atoms share the space.", "Our own script averages the atoms' charges, and gives any maximum of the density on a bond between two like atoms of a non-metal or metalloid to those atoms.", "The remaining notes are on the crystal's structure and ground state.", "In a crystal of molecules, the gap in r²SCAN+rVV10 was typically 35 to 45% narrower than by G₀W₀ in our tests."], "values": {"mean_charges_e": {"N": -0.86, "H": 0.42, "Cd": 1.44, "C": 0.07, "O": -1.32, "S": 3.38}, "charges_of_unlike_sites_e": {"H1": 0.63, "H2": 0.64, "H3": 0.63, "H4": 0.62, "H5": 0.05, "H6": 0.64, "H7": 0.08, "H8": 0.63, "H9": 0.12, "H10": 0.64, "H11": 0.1, "H12": 0.64, "H13": 0.09, "C1": 0.68, "C2": -0.01, "C3": 0.0, "C4": 0.01, "C5": -0.02, "C6": -0.01, "C7": -0.19, "O1": -1.26, "O2": -1.25, "O3": -1.24, "O4": -1.24, "O5": -1.41, "O6": -1.41, "O7": -1.4}, "mean_basin_volumes_Å3": {"N": 15.1, "H": 3.5, "Cd": 14.7, "C": 10.5, "O": 17.8, "S": 5.1}}, "structure": {"cell": {"a": 7.694, "b": 7.775, "c": 9.776, "alpha": 91.09, "beta": 101.61, "gamma": 105.75}, "sites": [["N", "2i", 0.072, 0.0484, 0.4708], ["H", "2i", 0.009, 0.1272, 0.2862], ["H", "2i", 0.0593, 0.7358, 0.82], ["H", "2i", 0.0399, 0.6852, 0.14], ["H", "2i", 0.1698, 0.5402, 0.9797], ["H", "2i", 0.1328, 0.6008, 0.5843], ["H", "2i", 0.2073, 0.4986, 0.8377], ["H", "2i", 0.174, 0.5253, 0.3465], ["H", "2i", 0.2356, 0.82, 0.1386], ["H", "2i", 0.2294, 0.0779, 0.6711], ["H", "2i", 0.3241, 0.2825, 0.0857], ["H", "2i", 0.3084, 0.0644, 0.313], ["H", "2i", 0.3779, 0.1614, 0.9798], ["H", "2i", 0.3947, 0.8066, 0.7545], ["Cd", "1a", 0, 0, 0], ["C", "2i", 0.2255, 0.1038, 0.5616], ["C", "2i", 0.2642, 0.6576, 0.5552], ["C", "2i", 0.2857, 0.6152, 0.4221], ["C", "2i", 0.397, 0.1945, 0.5204], ["C", "2i", 0.4212, 0.1568, 0.3861], ["C", "2i", 0.4107, 0.7715, 0.6509], ["C", "2i", 0.4531, 0.69, 0.3842], ["O", "2i", 0.0516, 0.8586, 0.8099], ["O", "2i", 0.1088, 0.8127, 0.1458], ["O", "2i", 0.1144, 0.5316, 0.8799], ["O", "2i", 0.3042, 0.1586, 0.0507], ["O", "2i", 0.3099, 0.4942, 0.1486], ["O", "2i", 0.3523, 0.3961, 0.7809], ["O", "2i", 0.4663, 0.8084, 0.1396], ["S", "2i", 0.4721, 0.6436, 0.2106]], "relaxed_in": "r²SCAN+rVV10", "starting_structure": "a measured one from the Crystallography Open Database"}, "ground_state": {"method": "r²SCAN+rVV10", "program": "our DFT code", "energy_above_hull_meV_per_atom": 177, "magnetic_order": "none"}, "notes_on_the_results": {"notes": ["The remaining notes are on the crystal's structure and ground state.", "Its volume ends 7% smaller than in the measured structure from which it began. The calculation leaves out thermal and zero-point expansion."]}, "run_times": {"this_property": ["Our DFT code, r²SCAN+rVV10 single point with Bader charges (59 atoms, 75 k-points): 25 s on 16 vCPUs (AMD EPYC)."]}}